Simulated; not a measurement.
{"formula": "Na3Si17", "space_group": "Fd-3m", "property": "Bader charges", "method": {"name": "r²SCAN, with Bader's analysis of the density", "program": "our DFT code", "known_error": "In our tests on over 100 crystals, our DFT code's and VASP's mean charges of an element differed by 0.01 e in the median, and by about 0.3 e at most, in perchlorates, where our DFT code's match a calculation with all the electrons."}, "notes": ["Sites are numbered by element in the order of the structure's list, and are given only where an element's atoms differ by 0.05 e or more.", "A Bader charge is not an oxidation state: in a salt it's usually smaller, and in an alloy it also counts how the atoms share the space.", "Our own script averages the atoms' charges, and gives any maximum of the density on a bond between two like atoms of a non-metal or metalloid to those atoms.", "Electrons between the atoms, as in an electride, count as an atom's unless the density has a maximum there."], "structure": {"origin_choice": 2, "cell": {"a": 14.716}, "sites": [["Na", "8a", 0.125, 0.125, 0.125], ["Na", "16d", 0.5, 0.5, 0.5], ["Si", "8b", 0.375, 0.375, 0.375], ["Si", "32e", 0.2821, 0.2821, 0.2821], ["Si", "96g", 0.0674, 0.0674, 0.8712]], "relaxed_in": "r²SCAN", "starting_structure": "a measured one from the Crystallography Open Database"}, "values": {"mean_charges_e": {"Na": 0.84, "Si": -0.15}, "charges_of_unlike_sites_e": {"Si1": -0.3, "Si2": -0.2, "Si3": -0.12}, "mean_basin_volumes_Å3": {"Na": 10.9, "Si": 21.5}}, "ground_state": {"method": "r²SCAN", "program": "our DFT code", "energy_above_hull_meV_per_atom": 21, "magnetic_order": "none"}, "notes_on_the_results": {"notes": ["The remaining notes are on the crystal's structure and ground state.", "The ground state's Fermi level lies about 0.8 eV above a gap of about 1.0 eV, with 6 electrons between them for every 40 atoms."]}, "run_times": {"this_property": ["Our DFT code, r²SCAN single point with Bader charges (40 atoms, 5×5×5 k-mesh): 23 s on 16 vCPUs (AMD EPYC)."]}}